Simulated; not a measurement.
{"formula": "BaCO3", "space_group": "Pnma", "property": "Seebeck coefficient against doping and temperature", "of": {"carriers": "electrons"}, "method": {"name": "Boltzmann equation at a constant relaxation time, on HSE06's bands with spin–orbit coupling, as our own script fitted them to its levels and r²SCAN's", "program": "The DFT code and BoltzTraP2 26.3.1", "known_error": "In our only tests with gaps over 1 eV in r²SCAN, on three oxides and TiCoSb, whose gaps reach 2.2 eV, it fell short of all 14 measured coefficients, typically by a third. Our checks add no k-points between the lines that a note describes, so a value can occasionally be off by several times what they show, above all where many bands cross near an edge, as in a supercell."}, "notes": ["Each mass is that of one parabolic band with as many electrons and the same conductivity or Seebeck coefficient.", "The values without an axis are for grains of all orientations side by side.", "While one sign of carrier conducts, the coefficient depends on how the relaxation time changes with energy, and not on its length. The second set of values has scattering in proportion to the density of states, which in doped crystals missed measurements by more, nearly always falling short, and sometimes had the wrong sign.", "The highest power factor is sought among the dopings of 10¹⁷ to 10²¹ per cm³ that give the coefficient the carriers' own sign, and leave the Fermi level within 0.5 eV of the gap.", "Doping only moves the Fermi level in the static crystal's bands, which is crude at 10²¹ per cm³. Phonon drag and polarons are left out, and whether the crystal can be so doped or so heated isn't calculated.", "The remaining notes are on the crystal's structure and ground state.", "The gap in r²SCAN is typically 20 to 30% too narrow, by our tests."], "values": {"net_doping_per_cm3": [1e+18, 1e+19, 1e+20, 1e+21], "seebeck_coefficient_microvolt_per_K": {"300 K": [-480, -285, -114, -30], "600 K": [-572, -374, -187, -59], "900 K": [-626, -429, -237, -86]}, "seebeck_coefficient_with_scattering_by_density_of_states_microvolt_per_K": {"300 K": [-434, -241, -79, -12], "600 K": [-522, -325, -142, -26], "900 K": [-572, -375, -185, -40]}, "seebeck_coefficient_by_axis_microvolt_per_K": {"a": {"300 K": [-482, -287, -115, -29], "600 K": [-574, -377, -189, -59], "900 K": [-629, -432, -240, -88]}, "b": {"300 K": [-479, -284, -114, -28], "600 K": [-571, -374, -188, -57], "900 K": [-627, -429, -237, -86]}, "c": {"300 K": [-480, -284, -113, -32], "600 K": [-570, -373, -186, -59], "900 K": [-624, -426, -234, null]}}, "conductivity_over_relaxation_time_1e18_per_ohm_m_s": {"300 K": [0.031, 0.31, 3.0, 25], "600 K": [0.029, 0.29, 2.9, 24], "900 K": [0.028, 0.28, 2.7, 24]}, "conductivity_over_relaxation_time_by_axis_1e18_per_ohm_m_s": {"a": {"300 K": [0.026, 0.26, 2.5, 22], "600 K": [0.025, 0.25, 2.5, 22], "900 K": [0.024, 0.24, 2.4, 21]}, "b": {"300 K": [0.029, 0.29, 2.8, 23], "600 K": [0.027, 0.27, 2.7, 23], "900 K": [0.026, 0.26, 2.6, 22]}, "c": {"300 K": [0.038, 0.38, 3.6, 28], "600 K": [0.036, 0.36, 3.5, 29], "900 K": [0.034, 0.34, 3.3, 28]}}, "fermi_level_above_the_conduction_band_bottom_eV": {"300 K": [-0.08, -0.02, 0.08, 0.36], "600 K": [-0.21, -0.09, 0.05, 0.35], "900 K": [-0.37, -0.19, 0.01, 0.33]}, "conductivity_mass_in_electron_masses": {"300 K": [0.92, 0.92, 0.95, 1.1], "600 K": [0.96, 0.96, 0.98, 1.2], "900 K": [1.0, 1.0, 1.0, 1.2]}, "seebeck_mass_in_electron_masses": {"300 K": [0.9, 0.9, 0.91, 0.99], "600 K": [0.92, 0.92, 0.93, 0.99], "900 K": [0.93, 0.93, 0.94, 1.0]}, "highest_power_factor_over_relaxation_time_1e10_W_per_m_K2_s": {"300 K": null, "600 K": 11, "900 K": 19}, "doping_at_that_power_factor_per_cm3": {"300 K": null, "600 K": 2e+20, "900 K": 4e+20}, "seebeck_coefficient_at_that_power_factor_microvolt_per_K": {"300 K": null, "600 K": -136, "900 K": -136}, "gap_of_these_bands_eV": 6.27}, "structure": {"cell": {"a": 6.396, "b": 5.332, "c": 8.948}, "sites": [["Ba", "4c", 0.2458, 0.25, 0.0838], ["C", "4c", 0.0823, 0.25, 0.7441], ["O", "4c", 0.0892, 0.25, 0.6001], ["O", "8d", 0.0825, 0.0406, 0.8163]], "relaxed_in": "r²SCAN", "starting_structure": "a measured one from the Crystallography Open Database"}, "ground_state": {"method": "r²SCAN", "program": "dft", "energy_above_hull_meV_per_atom": 0, "magnetic_order": "none"}, "notes_on_the_results": {"notes": ["The bands are r²SCAN's, corrected by a fit to HSE06's own levels at 38 k-points. Near the edges the fit misses a point that is left out of it by about 1 meV, on average.", "The bands have a gap of 6.27 eV, against a gap of 5.00 eV in r²SCAN with spin–orbit coupling.", "Within 0.3 eV of their bottom, the conduction bands have minima at Γ (one valley).", "The sums count the calculated bands' states within 1.2 eV of the band edges, with BoltzTraP2's limit on the Fermi function's argument (fd._FD_XMAX) set to 60. For the second set, our script finds the mean squared velocity at each energy in bins of 0.005 meV, on up to eight randomly shifted k-meshes.", "BoltzTraP2 interpolated the bands from 244 k-points that symmetry leaves distinct, and misses further points near the edges by about 1 meV. The crystal's lattice planes lie up to 8.9 Å apart, so each k-point near a band edge was put on a line of 12 across the zone, at right angles to those planes. As a check, the sums were repeated with lines of half as many, and with a Fourier series that is smoother from one line to the next, each time with other random shifts. That changes the given tables of Seebeck coefficients and conductivities by 5% or less, with a coefficient's size taken as at least 86 μV/K and at most 500. Any that it changes by over 5%, or doesn't give, is null, as is an axis's coefficient wherever its conductivity is. So is any mass or power factor that rests on one, or itself changes by over 10%, or whose best doping isn't settled."]}, "run_times": {"this_property": ["r²SCAN+SOC single point with band energies, 6 runs (20 atoms, 36 k-points): from 12 s (bands at 4 k-points) to 1.7 min (bands at 84 k-points) on 16 vCPUs, summing to 4.6 min.", "Gaussian-process model of a hybrid's correction to the bands, 3 runs: 1 to 2 s each on 4 vCPUs (AMD EPYC), summing to 4 s.", "HSE06+SOC single point with band energies, 2 runs (20 atoms, 18 k-points, light settings): 2.1 min (bands at 12 k-points) and 3.4 min (bands at 18 k-points) on 16 vCPUs (AMD EPYC).", "BoltzTraP2, band interpolation and Boltzmann transport, 3 runs (20 atoms, 12 bands): from 18 s (244 irreducible k-points) to 19 s (136 irreducible k-points) on 4 vCPUs (AMD EPYC), summing to 55 s.", "BoltzTraP2, band interpolation and search for valleys (20 atoms, 12 bands, 82 irreducible k-points): 2 s on 4 vCPUs (AMD EPYC).", "Together these used 2.8 vCPU-hours."]}}